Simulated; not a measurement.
{"formula": "BaHfAs2", "space_group": "R-3m", "property": "relaxed structure and formation energy", "method": {"name": "r²SCAN+rVV10", "program": "dft"}, "notes": ["A learned potential took the relaxation's first steps, and DFT finished it. No distortion of lower symmetry was looked for, except any that an order of spins or orbitals brings, so the crystal may be unstable against one.", "The values with spin–orbit coupling rest on a further run, with no atom moved. All the others leave it out.", "The hull is built from a list of measured and predicted phases of these elements, in the same method. Most of those were relaxed by a learned potential and then loosely by DFT, which in a few left the potential's cell as it was.", "In our tests the cohesive energies of 22 transition metals missed by 0.4 eV per atom on average, and a compound carries its elements' errors in proportion.", "The states at the Fermi level are averaged over about 0.1 eV.", "The formation energy is relative to bcc Ba, hcp Hf and grey As.", "Our list of phases has no other structure of this formula, so none was compared."], "structure": {"cell": {"a": 4.061, "c": 22.065}, "sites": [["Ba", "3a", 0, 0, 0], ["Hf", "3b", 0, 0, 0.5], ["As", "6c", 0, 0, 0.2326]], "relaxed_in": "r²SCAN+rVV10", "before_relaxation": {"source": "a calculated one from the Alexandria database", "space_group": "R-3m", "cell": {"a": 4.099, "c": 22.196}, "sites": [["Ba", "3a", 0, 0, 0], ["Hf", "3b", 0, 0, 0.5], ["As", "6c", 0, 0, 0.2322]]}}, "values": {"formation_energy_eV_per_atom": -1.288, "energy_above_hull_meV_per_atom": 0, "cohesive_energy_eV_per_atom": 5.05, "band_gap_eV": 0.0, "states_at_fermi_level_per_eV_per_atom": 0.12, "unenhanced_sommerfeld_coefficient_mJ_per_K2_per_mol_of_atoms": 0.29, "density_g_per_cm3": 7.36, "volume_Å3_per_atom": 26.26, "magnetic_order": "none", "formation_energy_with_spin_orbit_eV_per_atom": -1.289, "band_gap_with_spin_orbit_eV": 0.0, "states_at_fermi_level_with_spin_orbit_per_eV_per_atom": 0.13, "dimensions_of_bonding": 3, "is_polar": false, "nearest_neighbours_Å": {"Hf–As": 2.76, "Ba–As": 3.23}, "neighbours": {"Ba": "6 As at 3.23 Å [BaAs₆ octahedron, angles 78 to 102°]", "Hf": "6 As at 2.76 Å [HfAs₆ octahedron, angles 85 to 95°]", "As": "3 Hf at 2.76 Å and 3 Ba at 3.23 Å"}, "lowest_mixture_of_other_formulas": [{"formula": "Ba2HfAs3", "space_group": "Cmcm", "share_of_atoms": 0.75, "formation_energy_eV_per_atom": -1.286, "structure_is_from": "Alexandria"}, {"formula": "HfAs", "space_group": "P6_3/mmc", "share_of_atoms": 0.25, "formation_energy_eV_per_atom": -1.174, "structure_is_from": "the Materials Project"}], "energy_above_that_mixture_meV_per_atom": -30}, "notes_on_the_results": {"notes": ["Through its 6 As, Ba shares edges with 6 Ba and 6 Hf, and corners with 6 Hf. Through its 6 As, Hf shares edges with 6 Ba and 6 Hf, and corners with 6 Ba.", "The relaxed crystal is itself among the listed phases, one from Alexandria.", "No moments survive from a start with parallel spins.", "Its electrons could fill whole bands, but these overlap the next by at least 0.71 eV."], "on_the_method": {"known_error": "On compounds with a large volume per atom in our tests, it missed measured formation enthalpies by 0.06 eV per atom and volumes by 1.7% on average. Its competing phases and elements may have used any of our builds. Put on one zero, their energies agreed within 0.13 meV per atom in nine of ten, but about one magnetic run in fifty ended in another state."}}, "run_times": {"relaxation_and_ground_state": ["The learned potential PET-MAD, first guess at the structure, which DFT may not use (4 atoms): 13 s on 4 vCPUs (AMD EPYC).", "r²SCAN+rVV10 single point, 3 runs (4 atoms): from 9 s (100 k-points, spin-polarised) to 15 s (392 k-points, spin-polarised, light settings) on 4 vCPUs (Intel Xeon), summing to 34 s.", "r²SCAN+rVV10 relaxation (4 atoms, 392 k-points, 4 steps): 13 s on 4 vCPUs (Intel Xeon).", "r²SCAN+rVV10 relaxation (4 atoms, 2,048 k-points, 4 steps): 14 s on 16 vCPUs (Intel Xeon).", "r²SCAN+rVV10 single point with band energies (4 atoms, 500 k-points, bands at 213 k-points): 15 s on 4 vCPUs (Intel Xeon).", "r²SCAN+rVV10 single point with density of states (4 atoms, 1,372 k-points): 24 s on 4 vCPUs (Intel Xeon).", "r²SCAN+rVV10+SOC single point with density of states (4 atoms, 1,372 k-points): 22 s on 16 vCPUs (Intel Xeon).", "Together these used 16 vCPU-minutes."]}}